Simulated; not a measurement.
{"formula": "Mg14NiSn", "space_group": "Amm2", "property": "optical response and colour of a metal", "method": {"name": "r²SCAN", "program": "dft", "known_error": "In our tests on 21 metals, its reflectance near 633 nm missed the measured one by 4 percentage points in the median, but by 19 to 28 in copper, TiN and AuAl₂, and in an earlier test by 38 in VN."}, "notes": ["The spectrum is that of independent particles, without local fields or spin–orbit coupling. The free electrons' damping isn't calculated, but taken as 0.1 eV. The transitions between bands are smeared by 0.1 eV, and their lifetimes, which would smooth peaks and dips, are left out.", "A reflectance is a flat surface's at normal incidence, and the colour is that of its mirror reflection in daylight. They and ε are means over polarisations. The film is free-standing and has that mean ε, and the sunlight is AM1.5G. The sphere is far smaller than the wavelength, and a value for a range is a mean over photon energy.", "The lowest plasmon is taken as the first energy at which ε₁ rises through zero with an ε₂ under 2, or under 5 if that zero is sharp. The strongest peak of energy loss can lie far higher. Over 8 eV ε₁ often grazes zero, so the plasmon can be many eV wide, and another zero could have counted. Its energy hasn't been tested against measurement."], "caution": "The crystal's structure or ground state is in some doubt; see the notes after the results.", "values": {"unscreened_plasma_energy_of_free_electrons_eV": 4.59, "least_unscreened_plasma_energy_over_polarisations_eV": 4.52, "polarisation_of_plasmon_and_onset": "none, as they are those of the mean ε", "lowest_plasmon_eV": 11.56, "interband_onset_eV": null, "reflectance_percent": {"450 nm": 85, "550 nm": 84, "633 nm": 83, "650 nm": 83}, "permittivity_at_633_nm": {"ε1": -30, "ε2": 19}, "interband_ε2": {"0.5 eV": 145, "0.75 eV": 95, "1 eV": 74, "1.25 eV": 59, "1.5 eV": 40, "2 eV": 18, "3 eV": 5.0, "5 eV": 1.1}, "plasmonic_quality_−ε1/ε2_at_633_nm": 1.6, "colour_CIELAB": {"L*": 93, "a*": 0, "b*": -1, "C*": 1}, "sunlight_absorbed_by_an_opaque_piece_percent": 17, "daylight_through_a_10_nm_film_percent": 18, "width_of_hyperbolic_range_eV": 0.0, "absorption_of_a_small_sphere_in_water_um2_per_um3": {"400 to 700 nm": 6.9, "700 to 1350 nm": 1.8}, "mean_interband_ε2_from_800_to_2500_nm": 78}, "structure": {"cell": {"a": 10, "b": 6.315, "c": 10.775}, "sites": [["Mg", "2a", 0, 0, 0], ["Mg", "2a", 0, 0, 0.4986], ["Mg", "4c", 0.2463, 0, 0.6696], ["Mg", "4c", 0.2582, 0, 0.1653], ["Mg", "4d", 0, 0.2476, 0.2525], ["Mg", "4e", 0.5, 0.2516, 0.7408], ["Mg", "8f", 0.2668, 0.2389, 0.9215], ["Ni", "2b", 0.5, 0, 0.013], ["Sn", "2b", 0.5, 0, 0.5014]], "relaxed_in": "r²SCAN", "starting_structure": "a calculated one from the Alexandria database"}, "ground_state": {"method": "r²SCAN", "program": "dft", "energy_above_hull_meV_per_atom": 83, "magnetic_order": "none"}, "notes_on_the_results": {"notes": ["The free electrons' plasma energy is 4.59 eV (4.5 along a, 4.6 along b and 4.6 along c). With the transitions between bands, the lowest plasmon lies at 11.56 eV, where the mean ε₁ rises through zero and ε₂, with the free electrons' part, is 0.13.", "The mean ε₂ of the transitions between bands is already over 1 at 0.3 eV, the lowest energy that is looked at, so no onset is given. A clear window, in which it stays under 1 just above the plasmon, is looked for only where the plasmon lies under 5 eV.", "At 633 nm, depending on the polarisation, it reflects 84% along a, 82% along b and 83% along c, a contrast of 2 points.", "The absorption of a small sphere of it in water has no strong, clear peak between 0.5 and 5 eV, but rises to 261 μm² per μm³ by 5 eV. The sphere's plasmon needs ε₁ near −3.5 and a small ε₂.", "The remaining notes are on the crystal's structure and ground state.", "Another structure of this formula, one from the Materials Project in space group P-6m2, lies 6 meV per atom below the crystal."]}, "run_times": {"this_property": ["r²SCAN single point with independent-particle optics (16 atoms, 180 k-points, 191 bands, k·p interpolation between the k-points): 8.5 min on 4 vCPUs (Intel Xeon)."]}}